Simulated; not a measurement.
{"series": "Knocking atoms off bare α-quartz SiO₂(0001), closed by siloxane bridges, then modified (added HF: 10 in the cell, or 7.0 per nm²), along the normal", "what_changes": "the kicked atoms", "about": "These values are gathered from the members' own records, and the series may have further members that aren't given here. A pair of members is compared in the methods that have both. The methods disagree on it if two put it in opposite orders, each by more than any stated margin, and it's otherwise too close to tell if one is within that margin. Signs are counted likewise. A percentage is null where the mean size is within the margin. Agreement between methods doesn't show that they're right.", "quantities": [{"quantity": "the frozen removal energy, in eV", "methods_and_checks": ["In VASP, on few k-points. The energy to take the kicked atoms far away with every atom frozen, theirs and the slab's, as single points on the r²SCAN structure. The slab and the free atoms are each neutral, and each the lowest that a few starting spins led to. The other methods start from r²SCAN's electronic states, and only rVV10 has long-range dispersion. Nothing relaxes, so it's more than a desorption energy. It can't be measured."], "members": [{"member": "H₂O from atom 63, with 0 bonds to the rest", "r²SCAN": 0.8, "r²SCAN+rVV10": 0.88, "PBEsol": 0.82, "RPBE": 0.5, "HSE06": 0.71}, {"member": "Si from atom 75, with 4 bonds to F and O", "note": "Its own record lists doubts.", "r²SCAN": 21.69, "r²SCAN+rVV10": 21.84, "PBEsol": 21.8, "RPBE": 19.94, "HSE06": 21.74}, {"member": "SiF₂(OH) from atom 86, with 1 bond to O", "note": "Its own record lists doubts.", "r²SCAN": 6.51, "r²SCAN+rVV10": 6.8, "PBEsol": 6.5, "RPBE": 5.49, "HSE06": 6.27}], "agreement": {"margin": 0.1, "all methods": {"on_each_member's_sign": {"agree": 3, "disagree": 0}, "on_each_pair's_order": {"agree": 3, "disagree": 0}}, "r²SCAN+rVV10 against r²SCAN": {"on_each_member's_sign": {"agree": 3, "disagree": 0}, "on_each_pair's_order": {"agree": 3, "disagree": 0}, "mean_difference": 0.173, "mean_absolute_difference_as_percent_of_the_mean_size": 1.8, "mean_absolute_difference_in_changes_between_members_as_percent_of_their_mean_size": 1.0}, "PBEsol against r²SCAN": {"on_each_member's_sign": {"agree": 3, "disagree": 0}, "on_each_pair's_order": {"agree": 3, "disagree": 0}, "mean_difference": 0.04, "mean_absolute_difference_as_percent_of_the_mean_size": 0.5, "mean_absolute_difference_in_changes_between_members_as_percent_of_their_mean_size": 0.6}, "RPBE against r²SCAN": {"on_each_member's_sign": {"agree": 3, "disagree": 0}, "on_each_pair's_order": {"agree": 3, "disagree": 0}, "mean_difference": -1.02, "mean_absolute_difference_as_percent_of_the_mean_size": 10.6, "mean_absolute_difference_in_changes_between_members_as_percent_of_their_mean_size": 6.9}, "HSE06 against r²SCAN": {"on_each_member's_sign": {"agree": 3, "disagree": 0}, "on_each_pair's_order": {"agree": 3, "disagree": 0}, "mean_difference": -0.0933, "mean_absolute_difference_as_percent_of_the_mean_size": 1.3, "mean_absolute_difference_in_changes_between_members_as_percent_of_their_mean_size": 1.4}}}]}